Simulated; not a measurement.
{"formula": "EuPt2", "space_group": "Fd-3m", "property": "shifts of the vibrations at Γ with pressure", "method": {"name": "harmonic modes at Γ, from force constants by displacements in r²SCAN, in cells with 2% less and more volume, with the shape and atoms relaxed, in the same magnetic order", "program": "The DFT code, with our own scripts for the modes and their slopes", "known_error": "In our only test on a metal, Sb, the slope was nearly twice the measured one, while in 14 insulators without moments, half of 62 measured slopes, all under 10 cm⁻¹ per GPa, were met within 0.4."}, "notes": ["A Grüneisen parameter is −d ln ν/d ln V, and a slope is that times the frequency over the bulk modulus, both at zero pressure and 0 K.", "In our tests, two codes' Grüneisen parameters differed by up to 0.15 for lines above 170 cm⁻¹, and mostly by up to 0.4 for those from 90 to 150, and none under 90 was compared. For a line near 90 cm⁻¹ that pressure softens fast, they were −5.9 and −4.4.", "In our tests on 20 non-magnetic metals in r²SCAN, 1.5 times the k-points along each axis changed the highest line's Grüneisen parameter by 3% or less in 18, and by 10 and 14% in the other two.", "The k-points can move a metal's low modes far: in our tests a denser mesh raised one by half in one metal, and made a large imaginary one real in another.", "The values leave out spin–orbit coupling.", "The remaining notes are on the crystal's structure and ground state.", "r²SCAN puts Eu's filled 4f levels too high, which narrows the gap of a compound of divalent Eu or closes it, and its volume can be 5% too small.", "r²SCAN can choose the wrong magnetic order in a metal."], "caution": "Some of these results are doubtful; see the notes after them.", "structure": {"origin_choice": 2, "cell": {"a": 7.744}, "sites": [["Eu", "8a", 0.125, 0.125, 0.125], ["Pt", "16d", 0.5, 0.5, 0.5]], "relaxed_in": "r²SCAN", "starting_structure": "a measured one from the Crystallography Open Database"}, "values": {"highest_mode_slope_cm-1_per_GPa": 3.7, "highest_mode_gruneisen_parameter": 2.61, "least_gruneisen_parameter_of_modes_from_50_cm-1": 0.8, "modes": [{"frequency_cm-1": 76, "symmetry": "T2u", "allowed_in": "neither Raman nor infrared", "gruneisen_parameter": 0.8, "slope_cm-1_per_GPa": 0.4, "kinetic_energy_and_motion": "Pt 100%"}, {"frequency_cm-1": 90, "symmetry": "T1u", "allowed_in": "infrared", "gruneisen_parameter": 2.6, "slope_cm-1_per_GPa": 1.6, "kinetic_energy_and_motion": "Eu 69%, Pt 31%"}, {"frequency_cm-1": 112, "symmetry": "T2g", "allowed_in": "Raman", "gruneisen_parameter": 1.5, "slope_cm-1_per_GPa": 1.2, "kinetic_energy_and_motion": "Eu 100%"}, {"frequency_cm-1": 126, "symmetry": "Eu", "allowed_in": "neither Raman nor infrared", "gruneisen_parameter": 2.3, "slope_cm-1_per_GPa": 2.0, "kinetic_energy_and_motion": "Pt 100%"}, {"frequency_cm-1": 158, "symmetry": "T1u", "allowed_in": "infrared", "gruneisen_parameter": 2.5, "slope_cm-1_per_GPa": 2.8, "kinetic_energy_and_motion": "Pt 97%"}, {"frequency_cm-1": 206, "symmetry": "A2u", "allowed_in": "neither Raman nor infrared", "gruneisen_parameter": 2.61, "slope_cm-1_per_GPa": 3.7, "kinetic_energy_and_motion": "Pt 100%"}], "bulk_modulus_GPa": 146}, "ground_state": {"method": "r²SCAN", "program": "dft", "energy_above_hull_meV_per_atom": 0, "magnetic_order": "ferromagnetic"}, "notes_on_the_results": {"notes": ["If it's really a metal, free electrons largely hide the infrared lines.", "A separate calculation of its harmonic spectrum, by frozen waves, found no imaginary mode at its own wavevectors.", "The remaining notes are on the crystal's structure and ground state.", "Spin–orbit coupling takes the ground state's density of states at the Fermi level from 1.00 to 1.24 per eV per atom. So large a change may come from a sharp peak, and is then unreliable."]}, "run_times": {"this_property": ["r²SCAN relaxation in a fixed cell, 3 runs (6 atoms, 9×9×9 k-mesh, spin-polarised, 1 step): 7 to 8 s each on 16 vCPUs (AMD EPYC), summing to 22 s.", "r²SCAN finite-difference Γ-point phonons with their ground state, 3 runs (6 atoms, 9×9×9 k-mesh, spin-polarised): 88 s to 2.3 min each on 16 vCPUs (Intel Xeon), summing to 5.5 min.", "Together these used 95 vCPU-minutes."]}}